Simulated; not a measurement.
{"step": "the O vacancy + H₂ → 2 H on its cations", "site": "a vacancy of O", "place": "6.4 Å into the amorphous InGaZn₄O₇ from interface 1, amorphous InGaZn₄O₇ under amorphous Al₂O₃", "stack": "amorphous Al₂O₃ on amorphous InGaZn₄O₇", "series": ["the reactions of one O vacancy (at O90, a vacancy of O) in a stack of amorphous Al₂O₃ on amorphous InGaZn₄O₇, by the reagent", "the step the O vacancy + H₂ → 2 H on its cations, at the O vacancy of amorphous InGaZn₄O₇ in a stack of amorphous Al₂O₃ on amorphous InGaZn₄O₇, by its depth at interface 1, amorphous InGaZn₄O₇ under amorphous Al₂O₃"], "model": "The clean cell has 273 atoms and is 11.0 × 11.0 Å in the plane. It repeats 14 Å of amorphous InGaZn₄O₇ and 11 Å of amorphous Al₂O₃, with no vacuum. The periodic stack has 14 Å of amorphous InGaZn₄O₇ and 11 Å of amorphous Al₂O₃, with two abrupt interfaces and no hydrogen. Both glasses were melted and quenched together, with walls to keep their cations from mixing, on the learned potential NEP89, and then annealed on the learned potential PET-MAD, while a restraint kept the layers from polarising along the normal. This one was chosen from 10 that r²SCAN relaxed, by their energies, gaps, built-in fields and odd coordinations. r²SCAN aged it by keeping whichever of 490 local disturbances lowered it, and relaxed its atoms and its period at a fixed area. The disorder of so small a cell leaves a built-in field of about 0.6 V/nm in the amorphous Al₂O₃, in r²SCAN. It is one model of many possible local structures.", "method": "Plane-wave PAW DFT in our DFT code, with waves that fade out about a cutoff of 510 eV and end at 561, the one k-point (¼, ¼, ¼) and 0.01 eV of Gaussian smearing. A model of springs sketched routes for this step, with its possible partners and the sides from which they meet. PET-MAD and another learned potential followed those, and proposed 3 routes. The meta-GGA r²SCAN took a single point at each one's top, and relaxed the ends of each, with all atoms free in a fixed lattice. It ran a climbing-image nudged elastic band of five inner images on 1 of them. The screened hybrid HSE06 then relaxed that route's ends and band again. The values in the double range-separated hybrid HISS are single points on HSE06's structures. The values in r²SCAN+rVV10 and the GGA RPBE are single points on r²SCAN's structures. The periodic images of each stage's fitted dipole are removed by this study's own model of layered dielectrics. Every functional's start, top and end were solved with a search for lower electronic states. This is one step at one site of one model, and another mechanism can be lower. The energies have no vibrations, tunnelling or temperature.", "known_errors": "Against 10 measured activation energies of H₂'s reaction with dangling bonds and of the H's loss, with zero-point terms, HSE06 was 0.35 eV off on average (16% of their size). That missed our marks, but beat predicting no change between like cases. The others' mean misses were: HISS 0.36 eV (17%), r²SCAN 0.39 eV (18%). At the Si and Ge of a channel, its barriers counted from H₂ in the gas were on average 0.33 eV too low (21%), and its energies to free an H atom 0.48 eV too high (18%). Some of the measured barriers count from H₂ dissolved in the oxide, which could move that first error by 0.1 eV (6%) either way. Those are all in Si, SiGe, SiC or SiO₂, and no other material's, passivant's or step's energy was checked. In 162 cases drawn at random, a wider search from another seed found a top over 0.1 eV lower in r²SCAN for 11, by up to 1.05 eV (65% of its barrier). In 124 cases, VASP's r²SCAN barrier on the same structures differed by 0.01 eV on average (0.9%). A site alone was relaxed once from the clean stack's structure, with no search for lower forms. ", "notes": ["The two paths differ in whether In14–O81 and Zn60–O80 change, so some of the functionals' spread may come from that."], "conventions": "The reaction energy is the end's less the start's. Each is this route's own local minimum, with the reactants or the products side by side, and their lowest form can lie well under it. Atoms keep their numbers in the clean stack, but for added ones and the site's own H, which follow those, and z runs across the layers. Each near atom is given in one periodic image, so a bond may cross the cell's edge. An IAO charge is an atom's charge in our DFT code's intrinsic atomic orbitals.", "bonds_in_HSE06": {"broken": ["Ga11–O139", "In12–In14", "H274–H275"], "formed": ["Ga11–H275", "In12–H274", "In14–H274", "In20–O139", "Zn64–H275"]}, "barrier_eV": {"HSE06": 1.03, "HISS": 1.11, "r²SCAN": 0.93, "r²SCAN+rVV10": 0.93, "RPBE": 0.9}, "reverse_barrier_eV": {"HSE06": 1.25, "HISS": 1.39, "r²SCAN": 1.21, "r²SCAN+rVV10": 1.2, "RPBE": 1.05}, "reaction_energy_eV": {"HSE06": -0.22, "HISS": -0.28, "r²SCAN": -0.28, "r²SCAN+rVV10": -0.27, "RPBE": -0.15}, "eV over the neutral site alone and H₂ in the gas": {"start": {"HSE06": 0.42, "HISS": 0.35, "r²SCAN": 0.33, "r²SCAN+rVV10": 0.21, "RPBE": 0.78}, "top": {"HSE06": 1.45, "HISS": 1.46, "r²SCAN": 1.26, "r²SCAN+rVV10": 1.14, "RPBE": 1.69}, "end": {"HSE06": 0.2, "HISS": 0.07, "r²SCAN": 0.05, "r²SCAN+rVV10": -0.06, "RPBE": 0.64}}, "agreement_of_the_functionals": {"spread_of_the_barrier": "0.21 eV, or 20% of HSE06's barrier", "all_give_the_reaction_energy_one_sign": true}, "paths": {"HSE06": {"distance_along_it_angstrom": [0.0, 0.63, 1.23, 1.91, 2.59, 3.22, 3.92], "uncorrected_energy_eV": [0.0, 0.09, 0.58, 1.02, 0.2, -0.16, -0.22], "lengths_angstrom": {"Ga11–O139": [1.91, 1.94, 2.48, 2.97, 3.14, 3.24, 3.3], "Ga11–H274": [2.45, 2.46, 2.32, 2.3, 2.63, 3.02, 3.19], "Ga11–H275": [2.35, 2.32, 2.11, 1.76, 1.6, 1.61, 1.62], "In12–In14": [2.81, 2.82, 2.85, 3.0, 3.25, 3.49, 3.6], "In12–H274": [2.81, 2.65, 2.49, 2.23, 1.99, 1.89, 1.88], "In14–H274": [2.9, 2.62, 2.43, 2.07, 1.8, 1.8, 1.84], "In20–O139": [2.78, 2.66, 2.32, 2.2, 2.18, 2.19, 2.18], "Zn55–H274": [2.8, 2.84, 2.76, 2.65, 2.57, 2.54, 2.61], "Zn64–H275": [2.32, 2.22, 2.2, 2.18, 1.99, 1.84, 1.86], "H274–H275": [0.76, 0.76, 0.78, 1.01, 1.75, 2.2, 2.34]}}, "r²SCAN": {"distance_along_it_angstrom": [0.0, 0.62, 1.26, 1.89, 2.46, 3.11, 3.78], "uncorrected_energy_eV": [0.0, 0.09, 0.58, 0.92, 0.31, -0.18, -0.29], "lengths_angstrom": {"Ga11–O139": [1.92, 1.96, 2.56, 2.99, 3.14, 3.24, 3.31], "Ga11–H274": [2.44, 2.45, 2.29, 2.3, 2.57, 2.95, 3.18], "Ga11–H275": [2.35, 2.32, 2.07, 1.74, 1.6, 1.61, 1.62], "In12–In14": [2.83, 2.84, 2.87, 3.01, 3.21, 3.47, 3.61], "In12–H274": [2.86, 2.67, 2.5, 2.26, 2.03, 1.89, 1.87], "In14–O81": [3.51, 3.45, 3.4, 3.34, 3.22, 2.89, 2.48], "In14–H274": [2.87, 2.6, 2.4, 2.06, 1.82, 1.82, 1.85], "In20–O139": [2.78, 2.67, 2.31, 2.22, 2.2, 2.21, 2.21], "Zn55–H274": [2.81, 2.81, 2.73, 2.61, 2.53, 2.52, 2.62], "Zn60–O80": [2.64, 2.47, 2.4, 2.35, 2.33, 2.31, 2.29], "Zn64–H275": [2.34, 2.23, 2.23, 2.21, 2.04, 1.84, 1.84], "H274–H275": [0.76, 0.76, 0.78, 1.01, 1.64, 2.17, 2.36]}}}, "hydrogen's_vibrations_in_r²SCAN": {"moving_atoms_with_all_others_held": ["H274", "H275"], "harmonic_modes_per_cm": {"start": [254, 434, 534, 562, 743, 4096], "top": ["300i", 571, 917, 1039, 1211, 1321], "end": [585, 676, 724, 862, 1688, 1768], "H₂ in the gas": [4437]}, "zero_point_energy_to_add_eV": {"barrier": {"H": -0.097, "D": -0.069}, "top_over_H₂_in_the_gas": {"H": 0.04, "D": 0.03}, "reverse_barrier": {"H": -0.077, "D": -0.055}, "reaction_energy": {"H": -0.02, "D": -0.014}}}, "rates": {"about": "Estimates as (kT/h) exp(−barrier/kT), with any zero-point term above, and with no entropy or tunnelling. They are for atoms that already lie as at that end, so the supply of a reactant isn't in them. A barrier under 0.15 eV has none, nor has a path with no top between its ends, or an end that is held or that lies over a dip. The isotope ratio is from the harmonic partition functions of the modes above. An error of 0.1 eV is a factor of 18 at 125 °C, and of 6 at 400 °C.", "forward at 125 °C": {"log10_per_second": {"HSE06": 1.1, "HISS": 0.1, "r²SCAN": 2.4, "r²SCAN+rVV10": 2.4, "RPBE": 2.8}, "spread_in_decades": 2.7, "rate_over_that_with_D_for_every_moving_H": 3.6}, "forward at 400 °C": {"log10_per_second": {"HSE06": 6.2, "HISS": 5.6, "r²SCAN": 6.9, "r²SCAN+rVV10": 6.9, "RPBE": 7.1}, "spread_in_decades": 1.5, "rate_over_that_with_D_for_every_moving_H": 2.5}, "reverse at 125 °C": {"log10_per_second": {"HSE06": -1.9, "HISS": -3.7, "r²SCAN": -1.4, "r²SCAN+rVV10": -1.3, "RPBE": 0.6}, "spread_in_decades": 4.3, "rate_over_that_with_D_for_every_moving_H": 2.2}, "reverse at 400 °C": {"log10_per_second": {"HSE06": 4.4, "HISS": 3.3, "r²SCAN": 4.7, "r²SCAN+rVV10": 4.7, "RPBE": 5.9}, "spread_in_decades": 2.6, "rate_over_that_with_D_for_every_moving_H": 1.7}}, "electrons_in_HSE06": {"gap of amorphous InGaZn₄O₇, eV": 2.47, "start": {"iao_charges": {"H274": -0.04, "H275": 0.06, "Ga11": 0.98, "In14": 0.68, "Zn64": 1.47, "Zn55": 1.48}, "localised orbitals over the valence edge of amorphous InGaZn₄O₇": [{"eV": 1.09, "spin": "both", "filling": 1.0, "largest_shares": {"In14": 0.22, "In12": 0.17, "O253": 0.08, "O200": 0.08}}]}, "top": {"iao_charges": {"H274": 0.03, "H275": -0.17, "Ga11": 0.91, "In14": 0.77, "Zn64": 1.47, "Zn55": 1.48}, "localised orbitals over the valence edge of amorphous InGaZn₄O₇": [{"eV": 0.96, "spin": "both", "filling": 1.0, "largest_shares": {"H274": 0.15, "H275": 0.14, "In14": 0.13, "In12": 0.09}}]}, "end": {"iao_charges": {"H274": -0.24, "H275": -0.32, "Ga11": 0.85, "In14": 1.01, "Zn64": 1.48, "Zn55": 1.48}}}, "ends_in_HSE06": {"start": [{"atom": "H274", "bonds_angstrom": {"H275": 0.76}}, {"atom": "H275", "bonds_angstrom": {"H274": 0.76}}, {"atom": "Ga11", "bonds_angstrom": {"O200": 1.87, "O85": 1.885, "O139": 1.91, "O131": 2.061, "O108": 2.103}}, {"atom": "In14", "bonds_angstrom": {"O138": 2.073, "O128": 2.131, "O219": 2.162, "In12": 2.814}, "bond_angles_degrees": [91.5, 96.7, 98.7, 116.7, 122.0, 126.6]}, {"atom": "Zn64", "bonds_angstrom": {"O88": 1.938, "O112": 1.994, "O103": 2.055, "O219": 2.087}, "bond_angles_degrees": [82.0, 88.0, 94.0, 98.4, 161.8, 170.4]}, {"atom": "Zn55", "bonds_angstrom": {"O249": 1.903, "O88": 1.933, "O105": 2.037, "O208": 2.039}, "bond_angles_degrees": [85.3, 94.7, 108.1, 116.7, 117.5, 128.7]}], "end": [{"atom": "H274", "bonds_angstrom": {"In14": 1.837, "In12": 1.878}, "bond_angles_degrees": [150.9]}, {"atom": "H275", "bonds_angstrom": {"Ga11": 1.62, "Zn64": 1.857}, "bond_angles_degrees": [139.1]}, {"atom": "Ga11", "bonds_angstrom": {"H275": 1.62, "O85": 1.898, "O200": 1.947, "O131": 2.043, "O108": 2.055}}, {"atom": "In14", "bonds_angstrom": {"H274": 1.837, "O138": 2.041, "O128": 2.061, "O219": 2.067}, "bond_angles_degrees": [90.9, 99.8, 105.5, 106.3, 112.7, 139.2]}, {"atom": "Zn64", "bonds_angstrom": {"H275": 1.857, "O88": 1.948, "O112": 2.012, "O103": 2.035, "O219": 2.211}}, {"atom": "Zn55", "bonds_angstrom": {"O249": 1.903, "O88": 1.944, "O105": 2.037, "O208": 2.042}, "bond_angles_degrees": [84.3, 95.5, 110.0, 114.2, 115.3, 130.2]}]}, "near_atoms_in_HSE06_angstrom": {"start": {"H275": [-0.11, -0.75, -0.29], "H274": [0.14, -0.13, 0.06], "Ga11": [-0.28, 0.5, -2.27], "Zn64": [-1.05, -0.83, 1.83], "O200": [0.58, 2.05, -1.7], "O131": [-0.78, -1.5, -2.14], "O88": [0.59, -1.83, 2.1], "O108": [1.68, -0.25, -2.41], "O85": [-2.08, 0.92, -1.91], "In14": [0.32, 2.24, 1.72], "In12": [2.25, 1.7, -0.25], "O103": [-2.62, 0.38, 1.28], "Zn55": [2.15, -0.7, 1.94], "O105": [3.19, -0.21, 0.26], "O219": [-0.61, 0.81, 3.05], "O112": [-2.01, -2.35, 0.99], "Zn36": [-2.62, -0.81, -2.45], "Zn51": [-3.57, -1.27, 0.74], "O138": [-1.34, 3.43, 1.34], "Zn41": [1.46, -3.49, 1.33], "O249": [2.34, 0.72, 3.19], "In21": [0.7, -1.72, -3.68], "Zn28": [-2.62, 1.05, 3.11], "Zn45": [0.76, 0.68, 4.47], "O208": [3.21, -2.4, 2.31], "O139": [-0.11, 0.29, -4.17], "O253": [3.58, 3.25, 0.29], "O128": [1.34, 3.87, 2.63], "O102": [1.39, -1.42, 4.63], "O259": [-1.6, -2.41, 4.1], "Zn31": [3.24, -1.93, 4.28], "O81": [-1.08, 4.21, 4.31], "In20": [-0.94, -0.66, -6.64]}, "top, those over 0.1 Å from the start": {"H275": [0.0, 0.0, 0.0], "H274": [0.49, 0.76, 0.44], "Ga11": [-0.22, 0.34, -1.71], "O200": [0.6, 2.06, -1.59], "O108": [1.58, -0.21, -2.36], "In14": [0.31, 2.27, 1.83], "In12": [2.34, 1.76, -0.31], "O139": [0.06, 0.09, -4.65], "In20": [-0.8, -0.59, -6.56]}, "end, those over 0.1 Å from the start": {"H275": [0.01, -0.07, 0.1], "H274": [1.26, 1.67, 1.04], "Ga11": [-0.21, 0.34, -1.45], "Zn64": [-0.97, -0.72, 1.53], "O200": [0.61, 2.11, -1.45], "O108": [1.58, -0.17, -2.32], "O85": [-1.98, 0.94, -1.75], "In14": [0.06, 2.45, 2.2], "In12": [2.43, 1.76, -0.42], "O219": [-0.66, 0.76, 3.14], "Zn36": [-2.6, -0.7, -2.46], "O138": [-1.52, 3.29, 1.23], "In21": [0.64, -1.64, -3.68], "Zn28": [-2.69, 0.95, 3.16], "Zn45": [0.75, 0.6, 4.52], "O139": [0.16, 0.1, -4.73], "O253": [3.64, 3.3, 0.21], "O128": [1.38, 3.99, 2.56], "O81": [-0.93, 3.9, 4.01], "In20": [-0.78, -0.59, -6.57]}}, "run_times": ["r²SCAN relaxation in our DFT code (273 atoms): 41 s on 16 vCPUs (AMD EPYC).", "r²SCAN single point with a search for lower states in our DFT code, 5 runs (272 to 274 atoms): 156 to 255 s each on 16 vCPUs (AMD EPYC).", "sketches of the reaction's routes from a model of springs: 5 s on 2 vCPUs (AMD EPYC).", "searches for saddles and their ends with a learned potential, and not DFT (274 atoms): 48 s on one shared H100.", "r²SCAN single point in our DFT code, 3 runs (274 atoms): 53 to 65 s each on 16 vCPUs (AMD EPYC).", "r²SCAN relaxation of a reaction's end in our DFT code, 7 runs (272 to 274 atoms): 90 to 289 s each on 16 vCPUs (AMD EPYC, Intel Xeon).", "search of the reaction's routes with the learned potential PET-MAD (274 atoms): 599 s on 16 vCPUs (Intel Xeon).", "r²SCAN elastic band in our DFT code (274 atoms): 1,278 s on 16 vCPUs (AMD EPYC).", "HSE06 relaxation in our DFT code (273 atoms): 400 s on 16 vCPUs (AMD EPYC).", "HSE06 single point with a search for lower states in our DFT code (273 atoms): 607 s on 32 vCPUs (AMD EPYC).", "HSE06 relaxation of a reaction's end in our DFT code, 3 runs (272 to 274 atoms): 17 to 25 s each on one H200.", "HSE06 elastic band in our DFT code (274 atoms): 89 s on one H200.", "HSE06 single point with a search for lower states in our DFT code, 3 runs (272 to 274 atoms): 41 to 50 s each on one H200.", "HSE06 single point with a search for lower states in our DFT code (274 atoms): 40 s on one H100.", "HISS single point with a search for lower states in our DFT code, 4 runs (272 to 274 atoms): 55 to 82 s each on one H200.", "HISS single point with a search for lower states in our DFT code (273 atoms): 625 s on 32 vCPUs (AMD EPYC).", "RPBE single point with a search for lower states in our DFT code, 5 runs (272 to 274 atoms): 123 to 162 s each on 16 vCPUs (AMD EPYC, Intel Xeon).", "r²SCAN+rVV10 single point with a search for lower states in our DFT code, 5 runs (272 to 274 atoms): 159 to 199 s each on 16 vCPUs (AMD EPYC).", "r²SCAN displacements of hydrogen in our DFT code, 3 runs (274 atoms): 377 to 443 s each on 16 vCPUs (AMD EPYC)."]}